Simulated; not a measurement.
{"formula": "ZrMnPt2", "space_group": "I4/mmm", "property": "Bader charges", "method": {"name": "r²SCAN, with Bader's analysis of the density", "program": "our DFT code", "known_error": "In our tests on over 100 crystals, our DFT code's and VASP's mean charges of an element differed by 0.01 e in the median, and by about 0.3 e at most, in perchlorates, where our DFT code's match a calculation with all the electrons."}, "notes": ["A Bader charge is not an oxidation state: in a salt it's usually smaller, and in an alloy it also counts how the atoms share the space.", "Our own script averages the atoms' charges, and gives any maximum of the density on a bond between two like atoms of a non-metal or metalloid to those atoms.", "Electrons between the atoms, as in an electride, count as an atom's unless the density has a maximum there.", "The values leave out spin–orbit coupling.", "The remaining notes are on the crystal's structure and ground state.", "r²SCAN can give a metal moments that are too large, or that the real one lacks, and can choose the wrong order."], "values": {"mean_charges_e": {"Zr": 1.77, "Mn": 0.75, "Pt": -1.26}, "mean_basin_volumes_Å3": {"Zr": 12.3, "Mn": 11.6, "Pt": 21.1}}, "structure": {"cell": {"a": 4.124, "c": 7.765}, "sites": [["Zr", "2a", 0, 0, 0], ["Mn", "2b", 0, 0, 0.5], ["Pt", "4d", 0, 0.5, 0.25]], "relaxed_in": "r²SCAN", "starting_structure": "a calculated one from the Alexandria database"}, "ground_state": {"method": "r²SCAN", "program": "our DFT code", "energy_above_hull_meV_per_atom": 74, "magnetic_order": "antiferromagnetic"}, "run_times": {"this_property": ["Our DFT code, r²SCAN single point with Bader charges (8 atoms, 648 k-points, spin-polarised): 70 s on 4 vCPUs (Intel Xeon)."]}}